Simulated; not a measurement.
{"formula": "V2Cr2Al", "space_group": "R-3m", "property": "relaxed structure and formation energy", "method": {"name": "r²SCAN", "program": "dft", "known_error": "On magnetic metals in our tests, it missed measured formation enthalpies by 0.08 eV per atom and volumes by 2% on average. Its competing phases and elements may have used any of our builds. Put on one zero, their energies agreed within 0.13 meV per atom in nine of ten, but about one magnetic run in fifty ended in another state."}, "notes": ["A learned potential took the relaxation's first steps, and DFT finished it. No distortion of lower symmetry was looked for, except any that an order of spins or orbitals brings, so the crystal may be unstable against one.", "The hull is built from a list of measured and predicted phases of these elements, in the same method. Most of those were relaxed by a learned potential and then loosely by DFT, which in a few left the potential's cell as it was.", "In our tests the cohesive energies of 22 transition metals missed by 0.4 eV per atom on average, and a compound carries its elements' errors in proportion.", "The states at the Fermi level are averaged over about 0.1 eV.", "The formation energy is relative to bcc V, antiferromagnetic bcc Cr and fcc Al.", "Our list of phases has no other structure of this formula, so none was compared.", "r²SCAN puts the magnetic metals Cr, Fe and Co too low in energy beside many of their compounds, so one that has been made can seem unstable, most of all where that element is among its competing phases. In our tests, the formation energies of CoSb, Co₂P, Zr₂Co, HfCo₂, FeGe, FeSi and Cr₃Si lay about 0.1 to 0.2 eV per atom above measured ones, but those of Pt's alloys with Cr or Fe (CrPt₃, FePt, FePt₃ and Fe₃Pt) lay about as far below.", "r²SCAN can give a metal moments that are too large, or that the real one lacks, and can choose the wrong order."], "structure": {"cell": {"a": 4.239, "c": 13}, "sites": [["V", "6c", 0, 0, 0.2092], ["Cr", "6c", 0, 0, 0.4076], ["Al", "3a", 0, 0, 0]], "relaxed_in": "r²SCAN", "before_relaxation": {"source": "a calculated one from the Alexandria database", "space_group": "R-3m", "cell": {"a": 4.19, "c": 12.773}, "sites": [["V", "6c", 0, 0, 0.2108], ["Cr", "6c", 0, 0, 0.4116], ["Al", "3a", 0, 0, 0]]}}, "values": {"formation_energy_eV_per_atom": -0.104, "energy_above_hull_meV_per_atom": 82, "cohesive_energy_eV_per_atom": 4.09, "band_gap_eV": 0.0, "states_at_fermi_level_per_eV_per_atom": 1.0, "unenhanced_sommerfeld_coefficient_mJ_per_K2_per_mol_of_atoms": 2.36, "density_g_per_cm3": 5.73, "volume_Å3_per_atom": 13.49, "magnetic_order": "antiferromagnetic", "kind_of_order_is_decided_in_this_method": true, "net_moment_μB_per_formula_unit": 0.0, "dimensions_of_bonding": 3, "is_polar": false, "nearest_neighbours_Å": {"Cr–Cr": 2.4, "V–Cr": 2.53, "Cr–Al": 2.63}, "neighbours": {"V": "7 Cr (3 at 2.53, 1 at 2.58 and 3 at 3.01 Å), 3 V at 2.69 Å and 4 Al (1 at 2.72 and 3 at 2.93 Å)", "Cr": "1 Cr at 2.40 Å, 7 V (3 at 2.53, 1 at 2.58 and 3 at 3.01 Å) and 3 Al at 2.63 Å", "Al": "6 Cr at 2.63 Å and 8 V (2 at 2.72 and 6 at 2.93 Å)"}, "lowest_mixture_of_other_formulas": [{"formula": "V3Al", "space_group": "Fm-3m", "share_of_atoms": 0.533, "formation_energy_eV_per_atom": -0.278, "structure_is_from": "our own calculations"}, {"formula": "Cr4Al", "space_group": "I4/m", "share_of_atoms": 0.333, "formation_energy_eV_per_atom": -0.113, "structure_is_from": "Alexandria"}, {"formula": "Cr", "share_of_atoms": 0.133}], "energy_above_that_mixture_meV_per_atom": 82}, "notes_on_the_results": {"notes": ["The relaxed crystal is itself among the listed phases, one from Alexandria."]}, "run_times": {"relaxation_and_ground_state": ["The learned potential PET-OMat, first guess at the structure, which DFT may not use (5 atoms): 15 s on 4 vCPUs (Intel Xeon).", "r²SCAN single point, 20 runs: from 4 s (5 atoms, 700 k-points, light settings) to 40 s (5 atoms, 1,600 k-points, spin-polarised) on 4 vCPUs, summing to 5.3 min.", "r²SCAN single point, 4 runs (10 atoms, spin-polarised): from 5 s (392 k-points, light settings) to 10 s (400 k-points, light settings) on 16 vCPUs (AMD EPYC), summing to 27 s.", "r²SCAN single point (10 atoms, 392 k-points, spin-polarised, light settings): 3 s on one H100 GPU.", "r²SCAN relaxation, 5 runs: from 9 s (5 atoms, 675 k-points, 6 steps) to 30 s (10 atoms, 392 k-points, spin-polarised, 8 steps) on 4 vCPUs, summing to 1.8 min.", "r²SCAN relaxation, 2 runs (5 atoms, 675 k-points, spin-polarised, 9 steps): 11 to 16 s each on 16 vCPUs (AMD EPYC).", "r²SCAN single point, 6 runs (5 atoms, spin-polarised): from 9 s (162 k-points) to 90 s (784 k-points, light settings) on 4 vCPUs (Intel Xeon), summing to 4.2 min.", "r²SCAN single point (10 atoms, 392 k-points, spin-polarised, light settings): 8 s on 16 vCPUs (AMD EPYC).", "r²SCAN single point with band energies (10 atoms, 722 k-points, bands at 180 k-points, spin-polarised): 39 s on 4 vCPUs (Intel Xeon 6975P-C).", "Together these used 65 vCPU-minutes and 3 s of an H100."]}}